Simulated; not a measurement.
{"formula": "TeO2", "space_group": "Fdd2", "property": "spontaneous polarisation and its reversal", "method": {"name": "r²SCAN, with a search for a non-polar structure from which the Berry phase could be followed, at 0 K", "program": "The DFT code, with our own scripts for that search", "known_error": "The error of these figures isn't known, since our tests against measurement counted no such run."}, "notes": ["Of six far references that were found, DFT was given only the one that a learned potential, PET-OMat, chose after relaxing each itself. No value here is the potential's.", "References were sought only in the crystal's primitive cell. An antipolar order that needs a larger cell wasn't tried, and could lie far lower, even below the crystal.", "The search can miss a real ferroelectric, as in our tests it did NaNO₂, which reverses by turning its groups.", "The values leave out spin–orbit coupling.", "The remaining notes are on the crystal's structure and ground state.", "The gap in r²SCAN is typically 20 to 30% too narrow, by our tests."], "caution": "Some of these results are doubtful; see the notes after them.", "values": {"spontaneous_polarisation_μC_per_cm2": null, "switching_barrier_upper_bound_meV_per_atom": null, "polar_well_depth_upper_bound_meV_per_atom": null, "ideal_switching_field_upper_bound_MV_per_cm": null}, "structure": {"cell": {"a": 8.207, "b": 10.389, "c": 4.496}, "sites": [["Te", "8a", 0, 0, 0], ["O", "16b", 0.1015, 0.1879, 0.9641]], "relaxed_in": "r²SCAN", "starting_structure": "a calculated one from the Alexandria database"}, "ground_state": {"method": "r²SCAN", "program": "dft", "energy_above_hull_meV_per_atom": 15, "magnetic_order": "none"}, "notes_on_the_results": {"notes": ["This run failed a check, so its figures are only in these notes, as calculated, and aren't given as values. The non-polar structure that was found is so distant that, without a firm path to it, it says little of the polar well.", "No polarisation or barrier is given. The reference is a non-polar structure halfway to the reversed crystal, but it has no gap, or one under 0.15 eV, in r²SCAN (whose gaps are usually too narrow). Each atom is taken straight to a nearby place of its kind in the reversed copy, so routes on which a group turns far, and most on which layers slide, aren't tried.", "Relaxed with its symmetry held, the reference has space group P-4m2, and came out 436 meV per atom above the crystal.", "With its own axes and origin, it has a = 3.836 Å and c = 3.118 Å, with Te at 1a (0, 0, 0) and O at 2g (0, 0.5, 0.1665).", "The reference lies so high that it says little of how firmly the crystal is polar, and no depth is given for the polar well.", "The search found only far references, which take a large shear, or a shift of over 1.2 Å for some atom or 0.56 Å as a root mean square. A real crystal may well not switch by so long a route.", "The remaining notes are on the crystal's structure and ground state.", "The crystal lies 15 meV per atom above another structure of this formula, a measured one (COD 1520934) in space group P2_12_12_1.", "Another structure of this formula, a measured one (COD 1530871) in space group P4_32_12, lies 14 meV per atom below the crystal."]}, "run_times": {"this_property": ["The learned potential PET-OMat, screening of polarisation-switching paths (6 atoms, 6 paths): 14 s on 4 vCPUs (Intel Xeon).", "r²SCAN relaxation, 2 runs (6 atoms): 18 s (96 k-points, 15 steps) and 22 s (432 k-points, 7 steps) on 4 vCPUs (AMD EPYC).", "r²SCAN single point (6 atoms, 10×10×10 k-mesh): 13 s on 4 vCPUs (AMD EPYC).", "Together these used 4.5 vCPU-minutes."]}}